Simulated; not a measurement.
{"formula": "Ba4ZrO6", "space_group": "R-3c", "property": "Seebeck coefficient against doping and temperature", "of": {"carriers": "holes"}, "method": {"name": "Boltzmann equation at a constant relaxation time, on r²SCAN's bands with spin–orbit coupling", "program": "The DFT code and BoltzTraP2 26.3.1", "known_error": "In our only tests with gaps over 1 eV in r²SCAN, on three oxides and TiCoSb, whose gaps reach 2.2 eV, it fell short of all 14 measured coefficients, typically by a third."}, "notes": ["BoltzTraP2 interpolated the bands from 70 k-points that symmetry leaves distinct, and misses further points near the edges by about 3 meV.", "Each mass is that of one parabolic band with as many holes and the same conductivity or Seebeck coefficient.", "The values without an axis are for grains of all orientations side by side.", "While one sign of carrier conducts, the coefficient depends on how the relaxation time changes with energy, and not on its length. The second set of values has scattering in proportion to the density of states, which in doped crystals missed measurements by more, nearly always falling short, and sometimes had the wrong sign.", "Doping only moves the Fermi level in the static crystal's bands, which is crude at 10²¹ per cm³. Phonon drag and polarons are left out, and whether the crystal can be so doped or so heated isn't calculated.", "The remaining notes are on the crystal's structure and ground state.", "The gap in r²SCAN is typically 20 to 30% too narrow, by our tests."], "caution": "Some of these results are doubtful; see the notes after them.", "values": {"net_doping_per_cm3": [1e+18, 1e+19, 1e+20, 1e+21], "seebeck_coefficient_microvolt_per_K": {"300 K": [552, 356, 178, 73], "600 K": [688, 490, 298, 135], "900 K": [769, 571, 374, 192]}, "seebeck_coefficient_with_scattering_by_density_of_states_microvolt_per_K": {"300 K": [471, 275, 98, -24], "600 K": [594, 396, 202, 31], "900 K": [673, 475, 278, 90]}, "seebeck_coefficient_by_axis_microvolt_per_K": {"a": {"300 K": [544, 348, 170, 72], "600 K": [690, 492, 301, 148], "900 K": [786, 588, 392, 214]}, "c": {"300 K": [555, 359, 181, 73], "600 K": [687, 489, 296, 129], "900 K": [760, 562, 366, 180]}}, "conductivity_over_relaxation_time_1e18_per_ohm_m_s": {"300 K": [0.018, 0.17, 1.5, 8.2], "600 K": [0.0085, 0.085, 0.8, 5.4], "900 K": [0.0046, 0.046, 0.45, 3.6]}, "conductivity_over_relaxation_time_by_axis_1e18_per_ohm_m_s": {"a": {"300 K": [0.0086, 0.085, 0.73, 3.6], "600 K": [0.004, 0.04, 0.38, 2.6], "900 K": [0.0023, 0.023, 0.22, 1.8]}, "c": {"300 K": [0.035, 0.35, 3.1, 17], "600 K": [0.017, 0.17, 1.6, 11], "900 K": [0.0092, 0.092, 0.9, 7.2]}}, "fermi_level_below_the_valence_band_top_eV": {"300 K": [-0.1, -0.04, 0.03, 0.14], "600 K": [-0.29, -0.17, -0.05, 0.09], "900 K": [-0.52, -0.35, -0.17, 0.02]}, "conductivity_mass_in_electron_masses": {"300 K": [1.6, 1.6, 1.8, 3.4], "600 K": [3.3, 3.3, 3.5, 5.2], "900 K": [6.1, 6.1, 6.3, 7.8]}, "seebeck_mass_in_electron_masses": {"300 K": [1.6, 1.6, 1.7, 2.5], "600 K": [2.3, 2.3, 2.3, 2.6], "900 K": [2.8, 2.8, 2.8, 3.0]}, "highest_power_factor_over_relaxation_time_1e10_W_per_m_K2_s": {"300 K": 5.1, "600 K": 10, "900 K": 13}, "doping_at_that_power_factor_per_cm3": {"300 K": 2e+20, "600 K": 6e+20, "900 K": 1e+21}, "seebeck_coefficient_at_that_power_factor_microvolt_per_K": {"300 K": 136, "600 K": 168, "900 K": 192}, "gap_of_these_bands_eV": 3.59}, "structure": {"cell": {"a": 10.412, "c": 12.926}, "sites": [["Ba", "6a", 0, 0, 0.25], ["Ba", "18e", 0.3611, 0, 0.25], ["Zr", "6b", 0, 0, 0], ["O", "36f", 0.0234, 0.1772, 0.4036]], "relaxed_in": "r²SCAN", "starting_structure": "a calculated one from the Materials Project"}, "ground_state": {"method": "r²SCAN", "program": "dft", "energy_above_hull_meV_per_atom": 53, "magnetic_order": "none"}, "notes_on_the_results": {"notes": ["The bands have a gap of 3.59 eV, against a gap of 3.59 eV without spin–orbit coupling.", "Within 0.3 eV of their top, the valence bands have maxima at Γ (one valley), at Γ (one valley, 0.16 eV lower) and at Γ (one valley, 0.23 eV lower).", "The highest power factor is sought among the dopings of 10¹⁷ to 10²¹ per cm³ that give the coefficient the carriers' own sign, and leave the Fermi level within 0.5 eV of the gap. At 900 K it is still rising at one of those limits."]}, "run_times": {"this_property": ["r²SCAN+SOC single point with band energies, 2 runs (22 atoms, 3×3×3 k-mesh): 16 s (bands at 16 k-points) and 67 s (bands at 82 k-points) on 16 vCPUs (AMD EPYC).", "BoltzTraP2, band interpolation and Boltzmann transport (22 atoms, 27 bands, 70 irreducible k-points): 6 s on 4 vCPUs (AMD EPYC).", "BoltzTraP2, band interpolation and search for valleys (22 atoms, 27 bands, 70 irreducible k-points): 2 s on 4 vCPUs (AMD EPYC).", "Together these used 23 vCPU-minutes."]}}